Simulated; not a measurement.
{"formula": "As2Se3", "space_group": "P-1", "property": "electronic permittivity and Born charges", "method": {"name": "HSE06 perturbation theory, with the ions held, on the structure from r²SCAN+rVV10", "program": "dft", "known_error": "In our tests of HSE06 on 19 crystals without moments, the electronic permittivity was typically 2% from the measured one, and at worst 35% too low."}, "notes": ["The indices and the reflectance, at normal incidence, hold well below the gap and above the vibrations, and the polarisability is by Clausius and Mossotti's relation. A single permittivity is a mean over directions, and the single index and the reflectance follow from the mean electronic permittivity. The principal indices are listed lowest first, and the birefringence is their spread.", "Tensors have x along a and y in the plane of a and b, and a Born tensor is that of the atom at its site's listed position, with a row for each direction of the field. An element's sites are numbered in the structure's order.", "The structure's stability wasn't tested in HSE06.", "The remaining notes are on the crystal's structure and ground state.", "The gap in r²SCAN+rVV10 is typically 20 to 30% too narrow, by our tests."], "caution": "Some of these results are doubtful; see the notes after them.", "structure": {"cell": {"a": 6.063, "b": 9.103, "c": 10.547, "alpha": 102.12, "beta": 102.63, "gamma": 89.73}, "sites": [["As", "2i", 0.0573, 0.1292, 0.1643], ["As", "2i", 0.1786, 0.8173, 0.3373], ["As", "2i", 0.3925, 0.6878, 0.6667], ["As", "2i", 0.3942, 0.3701, 0.8275], ["Se", "2i", 0.0545, 0.2848, 0.8804], ["Se", "2i", 0.0854, 0.0779, 0.3829], ["Se", "2i", 0.2316, 0.3792, 0.2438], ["Se", "2i", 0.2604, 0.4275, 0.6104], ["Se", "2i", 0.3219, 0.7824, 0.8853], ["Se", "2i", 0.4955, 0.881, 0.2551]], "relaxed_in": "r²SCAN+rVV10", "starting_structure": "a guess, made by putting other elements into another crystal's structure, and relaxing or resizing it with learned potentials"}, "values": {"electronic_permittivity": 7.19, "refractive_index": 2.68, "principal_refractive_indices": [2.466, 2.731, 2.831], "birefringence": 0.365, "reflectance_below_the_gap": 0.208, "electronic_polarisability_Å3_per_formula_unit": 22.3, "electronic_permittivity_tensor": [[7.99, 0.06, -0.19], [0.06, 7.45, -0.14], [-0.19, -0.14, 6.12]], "born_charges_e": [{"site": "As1", "mean": 1.79, "tensor": [[1.83, 0.69, 0.68], [-0.33, 2.28, -0.75], [0.02, -0.35, 1.27]]}, {"site": "As2", "mean": 1.53, "tensor": [[1.89, 0.24, 0.37], [-0.26, 1.75, 0.76], [-0.03, 0.22, 0.97]]}, {"site": "As3", "mean": 1.52, "tensor": [[1.89, -0.32, -0.55], [0.24, 1.76, 0.78], [-0.24, 0.19, 0.91]]}, {"site": "As4", "mean": 1.74, "tensor": [[1.9, -0.56, -0.73], [0.32, 2.32, -0.71], [0.02, -0.29, 1.01]]}, {"site": "Se1", "mean": -1.14, "tensor": [[-1.78, -0.38, -0.29], [-0.55, -1.05, -0.4], [-0.04, 0.05, -0.61]]}, {"site": "Se2", "mean": -1.15, "tensor": [[-0.67, 0.18, -0.04], [0.36, -1.86, 0.67], [0.26, 0.01, -0.93]]}, {"site": "Se3", "mean": -1.13, "tensor": [[-1.31, -0.31, -0.6], [-0.23, -1.25, -0.29], [-0.03, -0.02, -0.83]]}, {"site": "Se4", "mean": -1.02, "tensor": [[-0.73, -0.12, 0.19], [-0.27, -1.77, 0.73], [-0.13, 0.14, -0.57]]}, {"site": "Se5", "mean": -1.09, "tensor": [[-1.72, 0.31, 0.34], [0.52, -0.98, -0.45], [0.12, 0.01, -0.58]]}, {"site": "Se6", "mean": -1.05, "tensor": [[-1.3, 0.28, 0.63], [0.2, -1.2, -0.34], [0.05, 0.03, -0.64]]}]}, "measured": ["Measured on As2Se3 (phase not stated): electronic permittivity 10.5 (along a, 300 K).", "Measured on As2Se3 (amorphous): refractive index 2.83 (at 1550 nm, annealed glass).", "Measured on As2Se3 (amorphous): refractive index 2.7775 (at 10000 nm, 298 K).", "Measured on As2Se3 (amorphous, glass): refractive index 2.8 (at 1060 nm)."], "ground_state": {"method": "r²SCAN+rVV10", "program": "dft", "energy_above_hull_meV_per_atom": 21, "magnetic_order": "none"}, "notes_on_the_results": {"notes": ["Those differ slightly, which adds to the error of any difference between the runs, and can by itself fail a check.", "The field's first k-mesh was too coarse, so HSE06's response is from a finer one.", "Light that passes straight through the layers has indices of 2.729 and 2.826, which differ by 0.097.", "Where the gap without exact exchange is narrow or closed, as it is here, HSE06's electronic permittivity can be far off.", "The remaining notes are on the crystal's structure and ground state.", "The crystal lies 21 meV per atom above another structure of this formula, a measured one (COD 9011471) in space group P2_1/c."]}, "run_times": {"this_property": ["HSE06 single point (20 atoms, 12 k-points): 57 s on 16 vCPUs (AMD EPYC).", "HSE06 DFPT permittivity and Born charges with their ground state (20 atoms, 12 k-points): 20 min on 32 vCPUs (Intel Xeon).", "r²SCAN DFPT permittivity and Born charges with their ground state (20 atoms, 12 k-points): 3.4 min on 16 vCPUs (AMD EPYC).", "r²SCAN DFPT permittivity and Born charges with their ground state (20 atoms, 36 k-points, further k-points of its own for the field's response): 2.0 min on 16 vCPUs (AMD EPYC).", "HSE06 DFPT permittivity and Born charges with their ground state (20 atoms, 40 k-points, further k-points of its own for the field's response): 11 min on 32 vCPUs (AMD EPYC).", "Together these used 18 vCPU-hours."]}}